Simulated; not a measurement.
{"formula": "C6H6Br2O3", "space_group": "C2/c", "property": "electric field gradients and quadrupole couplings", "method": {"name": "r²SCAN+rVV10", "program": "dft", "known_error": "In our tests on 74 crystals, 83 quadrupole couplings of various elements lay typically 10% from the measured ones, and within 25% four times in five, though small ones can be far off."}, "notes": ["The gradients are for atoms at rest. Vzz is the tensor's principal value of largest size. A coupling is the size of eQVzz/h, for the isotope's tabulated quadrupole moment Q (Stone, IAEA, INDC(NDS)-0833, 2021). A site's number counts its element's sites in the structure's order.", "Our tests had no ²H. Where water or a CH₃, NH₃ or NH₄ group turns, a measured coupling is an average, and can be far smaller.", "The remaining notes are on the crystal's structure and ground state.", "In a crystal of molecules, the gap in r²SCAN+rVV10 was typically 35 to 45% narrower than by G₀W₀ in our tests."], "caution": "Some of these results are doubtful; see the notes after them.", "values": {"sites": {"C1": {"Vzz_1e21_V_per_m2": 0.87, "asymmetry": 0.31}, "C2": {"Vzz_1e21_V_per_m2": -2.97, "asymmetry": 0.18}, "C3": {"Vzz_1e21_V_per_m2": -2.96, "asymmetry": 0.37}, "C4": {"Vzz_1e21_V_per_m2": 3.11, "asymmetry": 0.58}, "C5": {"Vzz_1e21_V_per_m2": 3.08, "asymmetry": 0.63}, "C6": {"Vzz_1e21_V_per_m2": 2.33, "asymmetry": 0.21}, "H1": {"Vzz_1e21_V_per_m2": 3.01, "asymmetry": 0.18, "isotope": "2H", "quadrupole_coupling_size_MHz": 0.208, "highest_NQR_line_MHz": 0.166}, "H2": {"Vzz_1e21_V_per_m2": 2.89, "asymmetry": 0.11, "isotope": "2H", "quadrupole_coupling_size_MHz": 0.2, "highest_NQR_line_MHz": 0.155}, "H3": {"Vzz_1e21_V_per_m2": 3.74, "asymmetry": 0.11, "isotope": "2H", "quadrupole_coupling_size_MHz": 0.259, "highest_NQR_line_MHz": 0.201}, "H4": {"Vzz_1e21_V_per_m2": 3.19, "asymmetry": 0.12, "isotope": "2H", "quadrupole_coupling_size_MHz": 0.221, "highest_NQR_line_MHz": 0.172}, "H5": {"Vzz_1e21_V_per_m2": 2.8, "asymmetry": 0.21, "isotope": "2H", "quadrupole_coupling_size_MHz": 0.193, "highest_NQR_line_MHz": 0.155}, "H6": {"Vzz_1e21_V_per_m2": 2.89, "asymmetry": 0.08, "isotope": "2H", "quadrupole_coupling_size_MHz": 0.2, "highest_NQR_line_MHz": 0.154}, "O1": {"Vzz_1e21_V_per_m2": -12.1, "asymmetry": 0.87, "isotope": "17O", "quadrupole_coupling_size_MHz": 7.52, "highest_NQR_line_MHz": 2.03}, "O2": {"Vzz_1e21_V_per_m2": 15.0, "asymmetry": 0.74, "isotope": "17O", "quadrupole_coupling_size_MHz": 9.29, "highest_NQR_line_MHz": 2.57}, "O3": {"Vzz_1e21_V_per_m2": 15.4, "asymmetry": 0.99, "isotope": "17O", "quadrupole_coupling_size_MHz": 9.54, "highest_NQR_line_MHz": 2.53}, "Br1": {"Vzz_1e21_V_per_m2": 76.0, "asymmetry": 0.08, "Vzz_axis": "towards a neighbouring C", "isotope": "79Br", "quadrupole_coupling_size_MHz": 567, "highest_NQR_line_MHz": 284}, "Br2": {"Vzz_1e21_V_per_m2": 76.7, "asymmetry": 0.09, "Vzz_axis": "towards a neighbouring C", "isotope": "79Br", "quadrupole_coupling_size_MHz": 573, "highest_NQR_line_MHz": 287}}}, "structure": {"cell": {"a": 25.817, "b": 4.399, "c": 16.499, "beta": 119.81}, "sites": [["C", "8f", 0.0687, 0.1747, 0.4888], ["C", "8f", 0.0898, 0.2497, 0.4282], ["C", "8f", 0.0996, 0.0292, 0.0619], ["C", "8f", 0.1423, 0.1124, 0.4417], ["C", "8f", 0.1515, 0.1652, 0.0731], ["C", "8f", 0.1727, 0.0949, 0.0131], ["H", "8f", 0.0225, 0.5099, 0.3516], ["H", "8f", 0.028, 0.2777, 0.4798], ["H", "8f", 0.0688, 0.4166, 0.7489], ["H", "8f", 0.067, 0.4274, 0.1635], ["H", "8f", 0.0669, 0.09, 0.6419], ["H", "8f", 0.2135, 0.199, 0.0232], ["O", "8f", 0.0503, 0.4, 0.6812], ["O", "8f", 0.0612, 0.4502, 0.3577], ["O", "8f", 0.0801, 0.0959, 0.1227], ["Br", "8f", 0.1722, 0.2081, 0.3608], ["Br", "8f", 0.196, 0.4321, 0.1741]], "relaxed_in": "r²SCAN+rVV10", "starting_structure": "a measured one from the Crystallography Open Database"}, "ground_state": {"method": "r²SCAN+rVV10", "program": "dft", "energy_above_hull_meV_per_atom": 215, "magnetic_order": "none"}, "notes_on_the_results": {"notes": ["By Löwdin's projections, Br1's p orbital along the axis of Vzz holds 1.19 electrons, and the two across it 1.94 each on average; Br2's p orbital along the axis of Vzz holds 1.19 electrons, and the two across it 1.94 each on average. These counts move charge from anions to cations, so they compare only between sites with like neighbours, and to about 0.03 electron. In our tests such counts followed large changes of a gradient, but not always those of about 10%.", "Where the asymmetry is near 1, Vzz's sign and axis say little.", "The remaining notes are on the crystal's structure and ground state.", "Its volume ends 7% smaller than in the measured structure from which it began. The calculation leaves out thermal and zero-point expansion."]}, "run_times": {"this_property": ["r²SCAN+rVV10 single point with electric field gradients (68 atoms, 60 k-points): 42 s on 16 vCPUs (Intel Xeon).", "r²SCAN+rVV10 single point (68 atoms, 60 k-points): 91 s on 16 vCPUs (Intel Xeon).", "Together these used 35 vCPU-minutes."]}}